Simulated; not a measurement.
{"formula": "Ba2ZnAl7", "space_group": "P-4m2", "property": "optical response and colour of a metal", "method": {"name": "r²SCAN", "program": "dft", "known_error": "In our tests on 21 metals, its reflectance near 633 nm missed the measured one by 4 percentage points in the median, but by 19 to 28 in copper, TiN and AuAl₂, and in an earlier test by 38 in VN."}, "notes": ["The spectrum is that of independent particles, without local fields or spin–orbit coupling. The free electrons' damping isn't calculated, but taken as 0.1 eV. The transitions between bands are smeared by 0.1 eV, and their lifetimes, which would smooth peaks and dips, are left out.", "A reflectance is a flat surface's at normal incidence, and the colour is that of its mirror reflection in daylight. They and ε are means over polarisations. The film is free-standing and has that mean ε, and the sunlight is AM1.5G. The sphere is far smaller than the wavelength, and a value for a range is a mean over photon energy.", "The lowest plasmon is taken as the first energy at which ε₁ rises through zero with an ε₂ under 2, or under 5 if that zero is sharp. The strongest peak of energy loss can lie far higher. Over 8 eV ε₁ often grazes zero, so the plasmon can be many eV wide, and another zero could have counted. Its energy hasn't been tested against measurement."], "values": {"unscreened_plasma_energy_of_free_electrons_eV": 3.62, "least_unscreened_plasma_energy_over_polarisations_eV": 1.81, "polarisation_of_plasmon_and_onset": "across c", "lowest_plasmon_eV": 11.85, "interband_onset_eV": null, "reflectance_percent": {"450 nm": 63, "550 nm": 60, "633 nm": 59, "650 nm": 59}, "permittivity_at_633_nm": {"ε1": 4.6, "ε2": 33}, "interband_ε2": {"0.5 eV": 49, "0.75 eV": 40, "1 eV": 24, "1.25 eV": 17, "1.5 eV": 20, "2 eV": 33, "3 eV": 18, "5 eV": 4.3}, "colour_CIELAB": {"L*": 82, "a*": 0, "b*": -2, "C*": 2}, "sunlight_absorbed_by_an_opaque_piece_percent": 41, "daylight_through_a_10_nm_film_percent": 14, "width_of_hyperbolic_range_eV": 0.0, "absorption_of_a_small_sphere_in_water_um2_per_um3": {"400 to 700 nm": 10, "700 to 1350 nm": 5.1}, "mean_interband_ε2_from_800_to_2500_nm": 28}, "structure": {"cell": {"a": 4.535, "c": 11.349}, "sites": [["Ba", "2g", 0, 0.5, 0.248], ["Zn", "1a", 0, 0, 0], ["Al", "1b", 0.5, 0.5, 0], ["Al", "1c", 0.5, 0.5, 0.5], ["Al", "1d", 0, 0, 0.5], ["Al", "2g", 0, 0.5, 0.6331], ["Al", "2g", 0, 0.5, 0.8732]], "relaxed_in": "r²SCAN", "starting_structure": "a calculated one from the Alexandria database"}, "ground_state": {"method": "r²SCAN", "program": "dft", "energy_above_hull_meV_per_atom": 10, "magnetic_order": "none"}, "notes_on_the_results": {"notes": ["The free electrons' plasma energy is 3.62 eV (4.2 across c and 1.8 along c). The plasmon is given for light polarised across c, where the crystal conducts best. That polarisation's ε₁ first rises through zero at 1.26 eV, but with an ε₂ of 15 that is too damped to count as a plasmon. The lowest zero that is sharp, or has little loss, is the plasmon at 11.85 eV.", "Up to 8 eV, the mean ε₂ of the transitions between bands has a local peak of 33 at 2.0 eV. For light polarised across c, the ε₂ of the transitions between bands is already over 1 at 0.3 eV, the lowest energy that is looked at, so no onset is given. A clear window, in which it stays under 1 just above the plasmon, is looked for only where the plasmon lies under 5 eV.", "At 633 nm, depending on the polarisation, it reflects 62% across c and 55% along c, a contrast of 6 points by the unrounded values.", "Between 0.5 and 5 eV, a small sphere of it in water absorbs with its most prominent peak at 1.26 eV, where its cross-section for each volume is 6.9 μm² per μm³ and ε is −0.08 + 15i for the polarisation that absorbs most. By 5 eV that cross-section has risen further, to 105. The sphere's plasmon needs ε₁ near −3.5 and a small ε₂.", "From 0.3 eV, the lowest energy that is looked at, to 1.26 eV, ε₁ is negative for one polarisation and positive for another, and that is the widest of several such stretches. But to count as hyperbolic it has to be larger in size than ε₂ in both, and no such range is 0.05 eV wide. Within that stretch it comes nearest at 1.11 eV, where ε is −8.6 + 19i across c and 11 + 25i along c."]}, "run_times": {"this_property": ["r²SCAN single point with independent-particle optics (10 atoms, 256 k-points, 76 empty bands, k·p interpolation between the k-points): 10 min on 4 vCPUs (AMD EPYC)."]}}